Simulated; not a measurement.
{"formula": "HgCoCl4", "space_group": "P-42c", "property": "effective masses", "method": {"name": "r²SCAN+U+rVV10 without spin–orbit coupling or phonons, as the bare bands' conductivity masses, averaged over each edge's carriers at 300 K", "program": "The DFT code and BoltzTraP2 26.3.1", "known_error": "We have no test on magnets, whose masses depend strongly on the functional and the U."}, "notes": ["A carrier's mass is the harmonic mean over directions.", "The distance to the next band is the least at one k-point, among the states within 0.1 eV of the edge.", "A density-of-states mass is that of one band with both spins which would hold as many carriers.", "Spin–orbit coupling splits a degenerate valence top, and can make the holes' density-of-states mass lighter.", "The moments are held in their order, which a real crystal may have lost at 300 K. Another order, even of nearly the same energy, can halve or double a heavy mass.", "These masses can depend strongly on the U, and with the same U two codes differed by a quarter in one of our tests. Real carriers in such a crystal may hop as small polarons, which are left out.", "The remaining notes are on the crystal's structure and ground state.", "In our tests on five chlorides and bromides, the gap in r²SCAN with a U was up to 1.5 eV too narrow.", "r²SCAN+U+rVV10 can choose the wrong magnetic order, or give one to a crystal that really has none."], "caution": "The crystal's structure or ground state is in some doubt; see the notes after the results.", "values": {"electron_mass_mₑ": 0.42, "electron_density_of_states_mass_mₑ": 0.26, "effective_density_of_conduction_states_at_300_K_per_cm3": 3.3e+18, "conduction_bottom_at": "Γ", "distance_to_the_next_conduction_band_of_its_spin_eV": 1.01, "distance_to_the_conduction_bottom_of_the_other_spin_eV": 0.11, "hole_mass_mₑ": 2.3, "hole_masses_by_direction_mₑ": {"in the ab plane": 1.6, "along c": 20}, "hole_density_of_states_mass_mₑ": 2.4, "effective_density_of_valence_states_at_300_K_per_cm3": 9.3e+19, "valence_top_at": "A", "distance_to_the_next_valence_band_of_its_spin_eV": 0.0, "distance_to_the_valence_top_of_the_other_spin_eV": 0.23}, "structure": {"cell": {"a": 5.38, "c": 11.021}, "sites": [["Hg", "2e", 0, 0, 0], ["Co", "2b", 0.5, 0, 0.25], ["Cl", "8n", 0.2645, 0.2707, 0.6337]], "relaxed_in": "r²SCAN+U+rVV10 (U = 2.3 eV on Co)", "starting_structure": "a calculated one from the Alexandria database"}, "ground_state": {"method": "r²SCAN+U+rVV10", "program": "dft", "energy_above_hull_meV_per_atom": 80, "magnetic_order": "ferromagnetic", "kind_of_order_is_decided_in_this_method": false}, "notes_on_the_results": {"notes": ["Two bands of one spin meet at the valence top, to within 5 meV.", "The remaining notes are on the crystal's structure and ground state.", "The magnetic order is undecided, since the lowest states are too close to rank with confidence.", "The gap depends on the order: in r²SCAN+U+rVV10 and on the same k-points, another state, with opposed spins and no net moment, has a gap that is 0.19 eV wider."]}, "run_times": {"this_property": ["r²SCAN+U+rVV10 single point with band energies, 6 runs (12 atoms, 128 k-points, spin-polarised): from 27 s (bands at 12 k-points) to 74 s (bands at 117 k-points) on 16 vCPUs, summing to 4.9 min.", "BoltzTraP2, band interpolation and Boltzmann transport (12 atoms, 10 bands, 238 irreducible k-points): 9 s on 4 vCPUs (AMD EPYC).", "Together these used 78 vCPU-minutes."]}}